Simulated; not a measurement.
{"formula": "SrSc2Se4", "space_group": "Pnma", "property": "surface energy and band edges", "of": {"face": "(1 0 1)", "terminations": ["Se, with ScSe at 0.57 Å, Se at 0.85 Å and Se at 1.38 Å beneath it as cut", "Se, with ScSe at 1.82 Å beneath it as cut"]}, "method": {"name": "r²SCAN+rVV10 on a slab, with HSE06 for the band edges that are marked so", "program": "dft", "known_error": "In our tests on ten faces, ionisation energies were on average 0.4 eV off in HSE06 and 0.8 in r²SCAN, and up to 1.1 and 1.7 too low (MgO), and seven faces' affinities 0.3 and 0.4 eV off on average, and up to 0.9 and 1.2; the surface energy is untested."}, "notes": ["The cut isn't flat, but goes round some atoms.", "The cut breaks 10.8 Sr–Se (3.13 to 3.32 Å) and 5.4 Sc–Se (2.71 to 2.77 Å) bonds per nm², for the two new faces together.", "The slab's two sides differ, so its energy and stress are their means, and any pair of numbers is in the order of the terminations.", "The slab is bare and stoichiometric. A learned potential (PET-OMat) chose its cut and starting positions, from which r²SCAN+rVV10 relaxed it, with its middle held. A reconstruction may have been missed.", "The remaining notes are on the crystal's structure and ground state.", "The gap in r²SCAN+rVV10 is typically 20 to 30% too narrow, by our tests."], "caution": "Some of these results are doubtful; see the notes after them.", "values": {"mean_surface_energy_J_per_m2": 0.81, "ionisation_energy_eV": [6.06, 5.7], "electron_affinity_eV": [4.76, 4.4], "ionisation_energy_hse06_eV": [6.31, 5.94], "electron_affinity_hse06_eV": [4.51, 4.14], "mean_tensile_surface_stress_averaged_over_directions_N_per_m": 0.6, "outer_atoms_move_out_from_slab_middle_A": [{"Se": -0.22}, {"Se": -0.49}]}, "structure": {"cell": {"a": 12.181, "b": 3.941, "c": 14.275}, "sites": [["Sr", "4c", 0.238, 0.25, 0.1691], ["Sc", "4c", 0.0574, 0.25, 0.3901], ["Sc", "4c", 0.0819, 0.25, 0.9031], ["Se", "4c", 0.0899, 0.25, 0.5747], ["Se", "4c", 0.2969, 0.25, 0.8406], ["Se", "4c", 0.3759, 0.25, 0.5287], ["Se", "4c", 0.4709, 0.25, 0.2846]], "relaxed_in": "r²SCAN+rVV10", "starting_structure": "a calculated one from the Alexandria database", "slab": {"atoms": 84, "thickness_A": 27.8, "surface_cell": {"a": 3.94, "b": 18.77, "gamma": 90.0}}}, "ground_state": {"method": "r²SCAN+rVV10", "program": "dft", "energy_above_hull_meV_per_atom": 0, "magnetic_order": "none"}, "notes_on_the_results": {"notes": ["Relaxing moves Se atoms by up to 1.4 Å, so the values are of a face that has rearranged, and may no longer end as it was cut."]}, "run_times": {"this_property": ["The learned potential PET-OMat, first guess at the structure, which DFT may not use (28 atoms): 10 s on 4 vCPUs (AMD EPYC).", "The learned potential PET-OMat, screening and relaxations of candidate slabs, 3 runs (at most 128 atoms): from 55 s (1 face) to 7.2 min (13 faces) on 16 vCPUs (AMD EPYC), summing to 11 min.", "r²SCAN+rVV10 relaxation in a fixed cell, 6 runs (cell with vacuum): from 33 s (28 atoms, 10 k-points, 5 steps) to 3.3 min (56 atoms, 10 k-points, 7 steps) on 16 vCPUs (Intel Xeon), summing to 11 min.", "r²SCAN+rVV10 single point, 9 runs: from 22 s (28 atoms, 36 k-points) to 3.7 min (84 atoms, 12 k-points, cell with vacuum) on 16 vCPUs (Intel Xeon), summing to 13 min.", "r²SCAN+rVV10 single point, 4 runs (28 atoms): from 30 s (4 k-points, cell with vacuum) to 67 s (24 k-points) on 4 vCPUs (Intel Xeon), summing to 3.3 min.", "r²SCAN+rVV10 single point with band energies, 4 runs: from 16 s (28 atoms, 24 k-points, bands at 1 k-point) to 5.8 min (84 atoms, 12 k-points, bands at 15 k-points, cell with vacuum) on 16 vCPUs (Intel Xeon), summing to 12 min.", "r²SCAN+rVV10 single point with band energies (28 atoms, 12 k-points, bands at 1 k-point): 42 s on 4 vCPUs (Intel Xeon).", "HSE06 single point with band energies (28 atoms, 12 k-points, bands at 1 k-point): 58 s on 32 vCPUs (Intel Xeon).", "HSE06 single point, 3 runs (4 k-points, cell with vacuum): from 1.7 min (28 atoms) to 2.8 min (56 atoms) on 16 vCPUs (Intel Xeon), summing to 6.9 min.", "Together these used 15 vCPU-hours.", "These runs were for 3 cuts of its faces together."]}}